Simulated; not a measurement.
{"formula": "Hf3TaAl8", "space_group": "R3m", "property": "optical response and colour of a metal", "method": {"name": "r²SCAN", "program": "dft", "known_error": "In our tests on 21 metals, its reflectance near 633 nm missed the measured one by 4 percentage points in the median, but by 19 to 28 in copper, TiN and AuAl₂, and in an earlier test by 38 in VN."}, "notes": ["The spectrum is that of independent particles, without local fields or spin–orbit coupling. The free electrons' damping isn't calculated, but taken as 0.1 eV. The transitions between bands are smeared by 0.1 eV, and their lifetimes, which would smooth peaks and dips, are left out.", "A reflectance is a flat surface's at normal incidence, and the colour is that of its mirror reflection in daylight. They and ε are means over polarisations. The film is free-standing and has that mean ε, and the sunlight is AM1.5G. The sphere is far smaller than the wavelength, and a value for a range is a mean over photon energy.", "The lowest plasmon is taken as the first energy at which ε₁ rises through zero with an ε₂ under 2, or under 5 if that zero is sharp. The strongest peak of energy loss can lie far higher. Over 8 eV ε₁ often grazes zero, so the plasmon can be many eV wide, and another zero could have counted. Its energy hasn't been tested against measurement."], "structure": {"cell": {"a": 5.212, "c": 25.545}, "sites": [["Hf", "3a", 0, 0, 0], ["Hf", "3a", 0, 0, 0.1262], ["Hf", "3a", 0, 0, 0.503], ["Ta", "3a", 0, 0, 0.6257], ["Al", "3a", 0, 0, 0.3135], ["Al", "3a", 0, 0, 0.8138], ["Al", "9b", 0.1668, 0.8332, 0.3965], ["Al", "9b", 0.1665, 0.8335, 0.8975]], "relaxed_in": "r²SCAN", "starting_structure": "a calculated one from the Alexandria database"}, "values": {"unscreened_plasma_energy_of_free_electrons_eV": 3.5, "least_unscreened_plasma_energy_over_polarisations_eV": 3.44, "polarisation_of_plasmon_and_onset": "none, as they are those of the mean ε", "lowest_plasmon_eV": 17.31, "interband_onset_eV": null, "reflectance_percent": {"450 nm": 58, "550 nm": 58, "633 nm": 57, "650 nm": 57}, "permittivity_at_633_nm": {"ε1": 6.6, "ε2": 30}, "interband_ε2": {"0.5 eV": 60, "0.75 eV": 41, "1 eV": 34, "1.25 eV": 28, "1.5 eV": 26, "2 eV": 29, "3 eV": 18, "5 eV": 11}, "colour_CIELAB": {"L*": 81, "a*": -1, "b*": 0, "C*": 1}, "sunlight_absorbed_by_an_opaque_piece_percent": 42, "daylight_through_a_10_nm_film_percent": 15, "width_of_hyperbolic_range_eV": 0.0, "absorption_of_a_small_sphere_in_water_um2_per_um3": {"400 to 700 nm": 11, "700 to 1350 nm": 4.3}, "mean_interband_ε2_from_800_to_2500_nm": 35}, "ground_state": {"method": "r²SCAN", "program": "dft", "energy_above_hull_meV_per_atom": 34, "magnetic_order": "none"}, "notes_on_the_results": {"notes": ["The free electrons' plasma energy is 3.50 eV (3.4 across c and 3.6 along c). The mean ε₁ first rises through zero at 0.74 eV, but with an ε₂ of 44 that is too damped to count as a plasmon. The lowest zero that is sharp, or has little loss, is the plasmon at 17.31 eV.", "The mean ε₂ of the transitions between bands is already over 1 at 0.3 eV, the lowest energy that is looked at, so no onset is given. A clear window, in which it stays under 1 just above the plasmon, is looked for only where the plasmon lies under 5 eV.", "The absorption of a small sphere of it in water has no strong, clear peak between 0.5 and 5 eV, but rises to 48 μm² per μm³ by 5 eV. The sphere's plasmon needs ε₁ near −3.5 and a small ε₂.", "From 2.34 eV to 2.54 eV, ε₁ is negative for one polarisation and positive for another, and that is the widest of several such stretches. But to count as hyperbolic it has to be larger in size than ε₂ in both, and no such range is 0.05 eV wide. Within that stretch it comes nearest at 2.48 eV, where ε is 1.3 + 26i across c and −1.2 + 26i along c."]}, "run_times": {"this_property": ["r²SCAN single point with independent-particle optics (12 atoms, 338 k-points, 169-point k-mesh for the optics, 139 bands, k·p interpolation between the k-points): 92 s on 4 vCPUs (AMD EPYC)."]}}